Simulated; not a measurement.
{"formula": "Sr2GeTe4", "space_group": "Ama2", "property": "refractive index and optical absorption", "method": {"name": "r²SCAN+rVV10 by independent particles, moved to HSE06's gap, without excitons, local fields, phonons or spin–orbit coupling", "program": "dft", "known_error": "In our tests on 54 crystals with direct gaps over 1.2 eV, it missed the refractive index measured below the gap by 3% on average, while Abbe numbers were about a quarter too high, and absorption near the edge was often only half the measured."}, "notes": ["If p, d or f levels of Te form a band edge, spin–orbit coupling mixes them, which can brighten a weak or forbidden transition, though not one that parity forbids.", "The onsets share the error of HSE06's gap. In our tests on 150 semiconductors to which it gave 1 to 4 eV, HSE06 missed the measured gap by 0.3 eV on average, and was up to about 1 eV too narrow in ionic ones.", "Coordinates of k are in the reciprocal axes of the conventional cell.", "The remaining notes are on the crystal's structure and ground state.", "Without spin–orbit coupling, a narrow gap in r²SCAN+rVV10 of a compound of Sb, Te, Hg or Tl can be too wide as well as too narrow.", "With spin–orbit coupling a gap in r²SCAN+rVV10 is usually too narrow, so it needn't be nearer the real one than the gap without."], "caution": "Some of these results are doubtful; see the notes after them.", "values": {"refractive_index_at_long_wavelengths": 2.75, "electronic_permittivity": 7.56, "refractive_index_at_589_nm": 3.34, "refractive_index_at_589_nm_by_polarisation": {"along a": 3.35, "along b": 3.25, "along c": 3.43}, "birefringence_at_long_wavelengths": 0.102, "birefringence_at_589_nm": 0.176, "abbe_number": null, "onset_of_direct_absorption_at_1_per_μm_eV": 2.02, "onset_above_band_gap_eV": 0.84, "onset_of_direct_absorption_at_10_per_μm_eV": 2.33, "direct_absorption_at_589_nm_per_μm": 1.6, "efficiency_of_an_ideal_solar_cell_0.5_μm_thick_by_direct_absorption_percent": 13.5}, "structure": {"cell": {"a": 11.079, "b": 11.222, "c": 7.955}, "sites": [["Sr", "4a", 0, 0, 0], ["Sr", "4b", 0.25, 0.2017, 0.4401], ["Ge", "4b", 0.25, 0.278, 0.9647], ["Te", "4b", 0.25, 0.0746, 0.8054], ["Te", "4b", 0.25, 0.4381, 0.729], ["Te", "8c", 0.0548, 0.287, 0.1448]], "relaxed_in": "r²SCAN+rVV10", "starting_structure": "a guess, made by putting other elements into another crystal's structure, and relaxing or resizing it with learned potentials"}, "ground_state": {"method": "r²SCAN+rVV10", "program": "dft", "energy_above_hull_meV_per_atom": 34, "magnetic_order": "none"}, "notes_on_the_results": {"notes": ["Every transition is moved up by 0.40 eV, which makes the least direct gap 1.18 eV, as in HSE06. That is also its band gap.", "The transition across r²SCAN+rVV10's least direct gap, at the zone-boundary point k = (0, 1, 0), is forbidden or nearly so: its Kane energy 2|p|²/m is under 0.01 eV. The first transition at that point whose mean Kane energy is 1 eV or more lies 1.87 eV higher.", "Direct absorption that is under 1 per μm, but can still matter in a thick piece, begins at the least direct gap of 1.18 eV.", "The polarisations' onsets lie close together: their spread, from where one reaches 1 per μm to where all do, is 0.08 eV.", "Up to 8 eV, the mean ε₂, smoothed by 0.1 eV, has peaks of 8.6 at 2.9 eV and 12 at 4.9 eV.", "Light of 589 nm lies above the direct gap, so the index there is the real part of a complex one, which we haven't tested and which can change fast with the wavelength. The mean index rises by 0.4374 from 656 to 486 nm, for an Abbe number of 5.4, which doesn't count, since the crystal absorbs at or near those wavelengths.", "Sunlight (AM1.5G) offers 40.9 mA/cm² above the band gap of 1.18 eV, of which a film 500 nm thick on a mirror, with no reflection at its front, absorbs 17.0. With only the radiative loss of a perfect absorber with that gap, a film's efficiency would be 13.5%.", "Spin–orbit coupling, which is left out, narrows the band gap by 0.18 eV, but hardly changes the least direct one.", "The remaining notes are on the crystal's structure and ground state.", "Learned potentials relaxed some other structures of this formula and put them higher, and DFT didn't calculate them, so one may still be lower."]}, "run_times": {"this_property": ["HSE06 single point (14 atoms, 32 k-points): 26 s on 32 vCPUs (AMD EPYC).", "r²SCAN+rVV10 single point with independent-particle optics (14 atoms, 96 k-points, 48-point k-mesh for the optics, 203 bands, k·p interpolation between the k-points): 51 s on 16 vCPUs (AMD EPYC).", "r²SCAN+rVV10 single point with independent-particle optics (14 atoms, 96 k-points, 1 k-point for the optics, 44 empty bands): 30 s on 16 vCPUs (AMD EPYC).", "Together these used 35 vCPU-minutes."]}}